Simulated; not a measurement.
{"formula": "Zr2RhAl3", "space_group": "P6_3/mmc", "property": "Bader charges", "method": {"name": "r²SCAN, with Bader's analysis of the density", "program": "our DFT code", "known_error": "In our tests on over 100 crystals, our DFT code's and VASP's mean charges of an element differed by 0.01 e in the median, and by about 0.3 e at most, in perchlorates, where our DFT code's match a calculation with all the electrons."}, "notes": ["A Bader charge is not an oxidation state: in a salt it's usually smaller, and in an alloy it also counts how the atoms share the space.", "Our own script averages the atoms' charges, and gives any maximum of the density on a bond between two like atoms of a non-metal or metalloid to those atoms.", "Electrons between the atoms, as in an electride, count as an atom's unless the density has a maximum there.", "The remaining notes are on the crystal's structure and ground state.", "r²SCAN can give a metal moments that are too large, or that the real one lacks, and can choose the wrong order."], "values": {"mean_charges_e": {"Zr": 1.18, "Rh": -3.43, "Al": 0.35}, "mean_basin_volumes_Å3": {"Zr": 16.2, "Rh": 29.5, "Al": 13.6}}, "structure": {"cell": {"a": 5.326, "c": 8.359}, "sites": [["Zr", "4f", "1/3", "2/3", 0.0637], ["Rh", "2a", 0, 0, 0], ["Al", "6h", 0.833, 0.666, 0.25]], "relaxed_in": "r²SCAN", "starting_structure": "a calculated one from the Alexandria database"}, "ground_state": {"method": "r²SCAN", "program": "our DFT code", "energy_above_hull_meV_per_atom": 0, "magnetic_order": "ferromagnetic"}, "run_times": {"this_property": ["Our DFT code, r²SCAN single point with Bader charges (12 atoms, 600 k-points, spin-polarised): 31 s on 16 vCPUs (AMD EPYC)."]}}